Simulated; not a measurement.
{"formula": "C6H8BaO10S2", "space_group": "P-1", "property": "band gap", "method": {"name": "HSE06, without phonons or spin–orbit coupling, but for the values that name the coupling", "program": "dft", "known_error": "In our tests on crystals other than halides to which it gave 4 to 6 eV, HSE06 missed 14 measured band gaps by 0.4 eV on average, nearly always too narrow, and 28 edges of absorption by as much, either way."}, "notes": ["Coordinates of k are in the reciprocal axes of the conventional cell."], "caution": "The crystal's structure or ground state is in some doubt; see the notes after the results.", "structure": {"cell": {"a": 7.097, "b": 8.781, "c": 9.233, "alpha": 84.04, "beta": 87.76, "gamma": 85.09}, "sites": [["Ba", "2i", 0.2132, 0.2927, 0.0671], ["H", "2i", 0.1195, 0.0481, 0.4461], ["H", "2i", 0.0401, 0.9116, 0.1477], ["H", "2i", 0.1693, 0.0404, 0.8344], ["H", "2i", 0.1565, 0.2735, 0.4271], ["H", "2i", 0.1738, 0.4091, 0.6322], ["H", "2i", 0.2206, 0.0898, 0.5817], ["H", "2i", 0.348, 0.6686, 0.1085], ["H", "2i", 0.3967, 0.8512, 0.5532], ["C", "2i", 0.2251, 0.5005, 0.5567], ["C", "2i", 0.2339, 0.4859, 0.4082], ["C", "2i", 0.2786, 0.634, 0.607], ["C", "2i", 0.2891, 0.608, 0.3091], ["C", "2i", 0.3477, 0.7506, 0.5124], ["C", "2i", 0.3515, 0.7371, 0.3635], ["O", "2i", 0.0836, 0.1225, 0.8675], ["O", "2i", 0.1151, 0.1219, 0.5177], ["O", "2i", 0.124, 0.8061, 0.7986], ["O", "2i", 0.1471, 0.5317, 0.8617], ["O", "2i", 0.1878, 0.3602, 0.3509], ["O", "2i", 0.2588, 0.9978, 0.2143], ["O", "2i", 0.2774, 0.5905, 0.1661], ["O", "2i", 0.4309, 0.6701, 0.8534], ["O", "2i", 0.4284, 0.0392, 0.6851], ["O", "2i", 0.5026, 0.1788, 0.8887], ["S", "2i", 0.2456, 0.6632, 0.7929], ["S", "2i", 0.4272, 0.8907, 0.2432]], "relaxed_in": "r²SCAN+rVV10", "starting_structure": "a measured one from the Crystallography Open Database"}, "values": {"band_gap_eV": 4.33, "gap_type": "indirect", "valence_top_at": "zone-boundary point k = (0.5, 0, 0.5)", "conduction_bottom_at": "zone-boundary point k = (0, 0, 0.5)", "least_direct_gap_eV": 4.38, "least_direct_gap_at": "zone-boundary point k = (0.5, 0, 0.5)", "band_gap_with_spin_orbit_eV": 4.33}, "ground_state": {"method": "r²SCAN+rVV10", "program": "dft", "energy_above_hull_meV_per_atom": 148, "band_gap_eV": 3.55, "magnetic_order": "none"}, "notes_on_the_results": {"notes": ["Spin–orbit coupling doesn't change the gap in r²SCAN on this structure, and so is taken not to change HSE06's.", "The remaining notes are on the crystal's structure and ground state.", "The crystal's relaxation moved far from the starting structure."]}, "run_times": {"this_property": ["HSE06 single point with band energies (54 atoms, 12 k-points, bands at 6 k-points): 39 s on 16 vCPUs (AMD EPYC).", "r²SCAN single point, 2 runs (54 atoms): 11 s (24 k-points) and 21 s (72 k-points) on 16 vCPUs (AMD EPYC).", "r²SCAN single point with band energies, 2 runs (54 atoms, 24 k-points): 15 s (bands at 14 k-points) and 22 s (bands at 54 k-points) on 16 vCPUs (AMD EPYC).", "r²SCAN+SOC single point with band energies (54 atoms, 24 k-points, with a search for the band edges over many further k-points): 39 s on 16 vCPUs (AMD EPYC).", "Together these used 39 vCPU-minutes.", "Of these, the runs added for a study of the band edges with spin–orbit coupling (methods run: r²SCAN, r²SCAN+SOC) used 29 vCPU-minutes.", "A calculation may also rest on runs that weren't added for it."]}}